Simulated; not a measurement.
{"fragment": "Cu(hfac)(cod)", "formula": "CuC13H13O2F6", "covered_by": "CH3CH(CH2)CH3*, 3 in the cell, or 1.6 a nm²", "abbreviations": {"CH3CH(CH2)CH3": "isobutyl, C4H9", "cod": "1,5-cyclooctadiene, C8H12", "hfac": "hexafluoroacetylacetonate, C5HO2F6"}, "face": "θ-CuAl₂(001)", "about": "Part of a network of reactions for the thermal atomic layer deposition of CuAl2 on itself. The slab was cut from the crystal at rev-vdW-DF2's lattice (a = 6.044, c = 4.870 Å), and is 7.1 Å thick, with its lowest 55% of atoms held and Al outermost. In rev-vdW-DF2 it had the lowest surface energy of 29 endings of 9 low-index faces that aren't polar, each in its smallest cell, at chemical potentials midway between those of the film's equilibria with its two neighbouring solids. In rev-vdW-DF2's tests of this slab with Cl, CO and an adatom, a finer k-mesh than the energies' moved an energy of adsorption by up to 0.07 eV (5.8%), a wider cell (where the site was the same) by 0.02 eV (1.8%), and more held layers by 0.10 eV (8.0%), where the percentages are of those energies' mean size. The film is taken to be this form of the crystal, though it may grow in another, or be amorphous.", "method": "Plane-wave PAW DFT in our DFT code. rev-vdW-DF2 made the structures and vibrations, from starts that learned potentials proposed, and r²SCAN+rVV10, optB88-vdW and RPBE are single points on those structures. optB88-vdW is close kin to rev-vdW-DF2, so their agreement shows little. RPBE has no dispersion, so it binds large fragments too weakly, to the slab and to each other. A star marks what is adsorbed. Energies are electronic, with no zero-point energy unless they say so. PET-MAD ran with D3 dispersion. The slab is Al80Cu30, with its lowest 60 atoms held, in a cell of 1.83 nm² by 27.5 Å, with a dipole correction. Its k-mesh is 2×2 shifted for structures and 3×3 for energies, which are extrapolated from a Gaussian smearing of 0.2 eV. Each energy had a search for lower electronic states. rev-vdW-DF2's also tested for a magnet, and the other methods have spin only where it found one. In a bond or a structure the slab's atoms are marked (s) and the layer's (l), and z is from the slab's highest atom under the layer alone. Atoms count as bonded within 1.22 times the sum of their covalent radii plus 0.1 Å, and hollows of different stacking aren't told apart. Wavenumbers are with the slab held still, so by the reduced mass the stretch of a bond to one of its atoms is too low, by up to about half where that atom is much the lighter. The layer is held still too, so the stretch of a heavy atom's bond to one of its light atoms can be several times too low. The layer's copies are spectators, and whatever the equation names is added to them. Every structure has that same count, which stay whole on the slab but are arranged anew, and its energy is taken against the layer alone, as its own search arranged it, which needn't be the lowest way. What is added can squeeze the spectators into the rest of a small cell, which can cost more than on a wide face at this coverage. Only a metal atom that is added, bare or in a complex, may bond to spectators, and not if one of its ligands is their like. Any other bond to one counts as another species, and so as another step. Whether such a layer would form, or last at a process's temperature, isn't tested here.", "the_layer_alone_in_rev-vdW-DF2": {"copies_by_their_bonds": {"C to 1 Al": 3}}, "known_errors": ["Against 9 binding energies of H, O and small molecules on Ru, Rh and Ir, derived from measurements, the mean absolute error was 0.33 eV (29% of the mean size) in rev-vdW-DF2, 0.49 (43%) in r²SCAN+rVV10, 0.33 (29%) in optB88-vdW and 0.29 (25%) in RPBE. In rev-vdW-DF2, all of them were too strong. RPBE's error is mostly that of NH₃ and two alkanes, which it binds too weakly or not at all. In rev-vdW-DF2, 7 differences between them of over 0.2 eV (0.61 on average) were 25% off, and 100% had the right sign. So rev-vdW-DF2 missed our pass mark (0.2 eV and 25%, with differences under 50% off and 85% right in sign). Trends between faces are barely tested. No measured case had a halogen, a precursor or a large ligand, or was on Mo or a compound.", "In all 26 whole reactions that were checked against tabulated enthalpies (of metal halides, carbonyls and RuO₄), all four methods put the way from the gaseous precursor to the film too far uphill, by a mean 1.6 to 1.9 eV a molecule (47% to 57% of the mean size). Their spread doesn't show this error, and how it's shared among the steps is unknown.", "That check is of clean faces. Among spectators only two values were checked, water's binding among O on Ru and CO's barrier to burning among O on Rh (with 0.44 of a layer, against the measured 0.5), and the mean absolute error was 0.18 eV (20% of the mean size) in rev-vdW-DF2, 0.33 (37%) in r²SCAN+rVV10, 0.18 (21%) in optB88-vdW and 0.27 (30%) in RPBE. These are too few for a pass.", "A lower arrangement may exist. A fragment that is no step's reactant has seldom had such a start.", "Of 161 random states and tops on covered faces, a search twice as long from another seed found one lower by over 0.1 eV for 29 (18%), by 1.12 eV at most, and only a higher one for 25. It found one for 1 of the 2 that had none.", "In 14 random cases with no spin in the narrower cells, VASP's r²SCAN+rVV10 gave the saddles' heights over their two ends within 0.008 eV of this program's on average (1.0% of their mean size), and 0.04 eV at worst."], "search": "The learned potential PET-MAD relaxed 112 starts, and then 96 changes to the lowest. The starts brought the free molecule down onto the layer or into a hole in it, or took its poses from the clean face, so a lower form may lie behind a barrier. One more had DFT's state on the clean face, held while the spectators settled. Some were set aside, as it broke up (16 starts). Another learned potential relaxed the lowest again. DFT relaxed 5 of the proposed structures.", "reaction": "Cu(hfac)(cod)(g) → Cu(hfac)(cod)*", "its_energy_eV": {"covered": {"rev-vdW-DF2": -3.43, "r²SCAN+rVV10": -3.82, "optB88-vdW": -3.89, "RPBE": -0.29, "range": "3.60 eV, 126% of their mean size (0.46 eV without RPBE)", "signs": "agree"}}, "entrance": "PET-MAD pressed the molecule through the layer onto the slab and lifted it off in several ways, and DFT relaxed only the highest point of the lowest one or two, with the height of its centre held and springs that keep its bonds from stretching far, which can raise it. A point whose layer then moved by over 0.8 Å is passed over, so the easiest way in may be lower. It lay 4.7 Å from the slab, and at -0.37 eV against the free molecule in rev-vdW-DF2. So no clear barrier over the gas was seen, but the potential may hide one further in. The layer moved by up to 0.7 Å in that relaxation, so a point further in may lie higher.", "in_rev-vdW-DF2": {"bonded": "Cu to 2 Al; O to 1 Al (×2); C to 1 Al", "bonds_to_the_slab_Å": {"Cu1–Al(s)": [2.46, 2.67], "O22–Al(s)": [1.78], "C23–Al(s)": [2.15], "O27–Al(s)": [1.84]}, "own_bonds_Å": {"Cu1–C2": 2.22, "Cu1–C4": 2.2, "C2–C4": 1.37, "C4–C6": 1.51, "C6–C9": 1.55, "Cu1–C12": 2.29, "C9–C12": 1.5, "C12–C14": 1.36, "C14–C16": 1.5, "C2–C19": 1.5, "C16–C19": 1.55, "O22–C23": 1.41, "C23–C24": 1.48, "C24–C26": 1.36, "Cu1–O27": 2.14, "C26–O27": 1.35, "C26–C28": 1.52, "C28–F29": 1.36, "C28–F30": 1.37, "C28–F31": 1.35, "C23–C32": 1.52, "C32–F33": 1.37, "C32–F34": 1.37, "C32–F35": 1.36}, "bader_charge_e": -2.37, "bader_charges_e": {"Cu1": 0.08, "C2": -0.1, "C4": -0.1, "C6": 0.04, "C9": 0.04, "C12": -0.09, "C14": -0.07, "C16": 0.05, "C19": 0.05, "O22": -1.3, "C23": 0.07, "C24": -0.04, "C26": 0.54, "O27": -1.34, "C28": 1.69, "F29": -0.65, "F30": -0.62, "F31": -0.64, "C32": 1.66, "F33": -0.63, "F34": -0.65, "F35": -0.66}, "work_function_eV": {"the_layer_alone": 4.07, "with_it": 3.89}, "to_the_nearest_spectators_Å": ["H15–H(l) 2.08", "H3–H(l) 2.10", "H7–H(l) 2.12"], "structure_Å": "Cu1 0.00 0.00 1.73; C2 -1.01 1.01 3.44; H3 -2.03 0.95 3.05; C4 -0.16 1.90 2.83; H5 -0.59 2.52 2.03; C6 1.20 2.31 3.34; H7 1.39 3.34 2.99; H8 1.18 2.36 4.44; C9 2.38 1.43 2.86; H10 3.24 1.56 3.54; H11 2.72 1.79 1.87; C12 2.07 -0.04 2.72; H13 2.64 -0.57 1.93; C14 1.32 -0.80 3.56; H15 1.24 -1.87 3.36; C16 0.71 -0.30 4.85; H17 0.71 -1.13 5.57; H18 1.34 0.49 5.28; C19 -0.74 0.19 4.67; H20 -1.42 -0.68 4.65; H21 -1.04 0.77 5.57; O22 -3.07 0.18 1.36; C23 -3.96 -0.88 1.65; C24 -3.32 -2.08 2.23; H25 -3.99 -2.73 2.79; C26 -2.02 -2.48 2.20; O27 -0.97 -1.90 1.58; C28 -1.59 -3.64 3.09; F29 -0.61 -4.40 2.53; F30 -1.05 -3.17 4.26; F31 -2.60 -4.47 3.43; C32 -4.99 -0.36 2.65; F33 -4.43 0.04 3.83; F34 -5.92 -1.31 2.96; F35 -5.68 0.72 2.19; Al(s) -0.61 -1.73 -0.21; Al(s) 0.32 0.90 -0.53; Al(s) -2.79 0.66 -0.34; Al(s) -4.91 -1.50 -0.18; H(l) 2.56 -3.00 2.22; H(l) -2.96 2.67 2.28; H(l) 3.30 4.19 3.31"}, "notes": ["So that value says nothing of the layer's effect, and isn't given."], "doubts": ["Some of these results are doubtful; see the notes after them."], "notes_on_the_results": {"doubts": ["Cu(hfac)(cod)*, with the layer, moves an atom of the slab by about 0.97 Å, so it doesn't simply lie on the face as that was cut.", "In rev-vdW-DF2 2 of 5 starts of Cu(hfac)(cod)* didn't stay as they were. The lowest of those became Cu(cod)* + hfac*, 0.11 eV below the given state, which may be short-lived.", "On PET-MAD 16 of 112 starts of Cu(hfac)(cod)* broke up, so it may split where it reaches the slab, as most of those starts put it in a ready hole in the layer. Its state is only the lowest that stayed whole."]}, "run_times": ["a search for a fragment's layers with the learned potential PET-MAD (266 atoms): 10,090 s on 16 vCPUs (AMD EPYC).", "anneals by molecular dynamics, and relaxations with a learned potential, and not DFT (149 atoms): 92 s on one shared H100.", "relaxations with a learned potential, and not DFT, 2 runs (149 to 184 atoms): 2 s each on one shared H100.", "rev-vdW-DF2 relaxation of a slab in our DFT code, 10 runs (149 to 184 atoms): 176 to 1,263 s each on 16 vCPUs (AMD EPYC, Intel Xeon).", "rev-vdW-DF2 single point on a slab in our DFT code, with a search for lower electronic states, 3 runs (149 atoms): 58 to 293 s each on 16 vCPUs (AMD EPYC, Intel Xeon).", "a search for a fragment's poses with the learned potential PET-MAD (145 atoms): 3,083 s on 16 vCPUs (AMD EPYC).", "a search for a fragment's poses among spectators with the learned potential PET-MAD (184 atoms): 4,749 s on 16 vCPUs (AMD EPYC).", "a search for spectators' places around a held fragment with the learned potential PET-MAD (184 atoms): 376 s on 16 vCPUs (Intel Xeon).", "r²SCAN+rVV10 single point on a slab in our DFT code, with a search for lower electronic states, 4 runs (149 to 184 atoms): 234 to 616 s each on 16 vCPUs (AMD EPYC, Intel Xeon).", "optB88-vdW single point on a slab in our DFT code, with a search for lower electronic states, 4 runs (149 to 184 atoms): 80 to 178 s each on 16 vCPUs (AMD EPYC, Intel Xeon).", "RPBE single point on a slab in our DFT code, with a search for lower electronic states, 4 runs (149 to 184 atoms): 75 to 136 s each on 16 vCPUs (AMD EPYC).", "a run of our DFT code that needed more memory, 3 runs (149 to 184 atoms): 298 to 1,511 s each on 16 vCPUs (AMD EPYC, Intel Xeon).", "rev-vdW-DF2 single point on a slab in our DFT code, with a search for lower electronic states, 3 runs (149 to 184 atoms): 200 to 505 s each on 32 vCPUs (AMD EPYC).", "rev-vdW-DF2 force constants of an adsorbate by finite differences in our DFT code, 6 runs (184 atoms): 877 to 2,262 s each on 16 vCPUs (AMD EPYC, Intel Xeon).", "rev-vdW-DF2 relaxation with a molecule's height held in our DFT code, with the learned potential PET-MAD choosing the steps, 2 runs (184 atoms): 447 to 667 s each on 16 vCPUs (AMD EPYC)."]}